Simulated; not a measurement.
{"formula": "Zr2PdAu", "space_group": "P4/mmm", "property": "Bader charges", "method": {"name": "r²SCAN, with Bader's analysis of the density", "program": "our DFT code", "known_error": "In our tests on over 100 crystals, our DFT code's and VASP's mean charges of an element differed by 0.01 e in the median, and by about 0.3 e at most, in perchlorates, where our DFT code's match a calculation with all the electrons."}, "notes": ["A Bader charge is not an oxidation state: in a salt it's usually smaller, and in an alloy it also counts how the atoms share the space.", "Our own script averages the atoms' charges, and gives any maximum of the density on a bond between two like atoms of a non-metal or metalloid to those atoms.", "Electrons between the atoms, as in an electride, count as an atom's unless the density has a maximum there.", "The values leave out spin–orbit coupling."], "caution": "The crystal's structure or ground state is in some doubt; see the notes after the results.", "structure": {"cell": {"a": 4.337, "c": 4.006}, "sites": [["Zr", "2e", 0, 0.5, 0.5], ["Pd", "1a", 0, 0, 0], ["Au", "1c", 0.5, 0.5, 0]], "relaxed_in": "r²SCAN", "starting_structure": "a calculated one from the Alexandria database"}, "values": {"mean_charges_e": {"Zr": 1.35, "Pd": -1.16, "Au": -1.53}, "mean_basin_volumes_Å3": {"Zr": 15.0, "Pd": 21.3, "Au": 24.1}}, "ground_state": {"method": "r²SCAN", "program": "our DFT code", "energy_above_hull_meV_per_atom": 91, "magnetic_order": "none"}, "notes_on_the_results": {"notes": ["The remaining notes are on the crystal's structure and ground state.", "Another structure of this formula, one built by analogy with a form of Er₂PtAu, in space group Pmc2_1, lies 71 meV per atom below the crystal."]}, "run_times": {"this_property": ["Our DFT code, r²SCAN single point with Bader charges (4 atoms, 2,662 k-points): 21 s on 4 vCPUs (AMD EPYC)."]}}